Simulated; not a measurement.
{"formula": "Ru2Si3", "space_group": "Pbcn", "property": "point defect", "of": {"defect": "Al on Si's site", "site": ["Si", "8d", 0.1792, 0.0631, 0.5869]}, "method": {"name": "r²SCAN supercell at one k-point, searched from several starting structures in PBEsol, corrected for its size, and set against HSE06's band edges, with the energies of the states that are stable or nearly so from a larger supercell of 160 atoms", "program": "VASP 6.6.1, with our DFT code for the band edges and the permittivity, and pydefect 0.10.1 for the correction", "known_error": "Twenty-four acceptors' levels were 0.26 eV from measured ones on average, and mostly too deep; formation energies were 0.5 eV off for Schottky and Frenkel pairs, nearly all in halides, and a like calculation of neutral oxygen vacancies was 0.8 eV off; those tests had no larger supercell, with which 21 acceptors' error fell from 0.22 to 0.16 eV."}, "notes": ["This method can miss carriers that trap themselves on low-spin Co in its oxides, so it may miss one on Ru here, and a shallow level may in truth be deep.", "Only the nearest neighbours are listed, so longer bonds may be left out. An element's sites are numbered in the order in which the structure lists them.", "The remaining notes are on the crystal's structure and ground state.", "In an intermetallic compound, boride, carbide or silicide of a transition metal, the gap in r²SCAN can be too wide as well as too narrow."], "caution": "The crystal's structure or ground state is in some doubt; see the notes after the results.", "values": {"host_band_gap_eV": 1.09, "stable_charges": [0, -1], "transition_levels": [{"charges": "0/-1", "above_valence_band_eV": 0.0, "below_conduction_band_eV": 1.09, "kind": "shallow acceptor"}], "formation_energy_with_fermi_level_at_valence_band_top_eV": {"0": 0.83, "-1": 0.83}, "formation_energy_with_fermi_level_in_mid_gap_eV": 0.28, "growth_for_these_energies": {"favours_the_defect": "most", "chemical_potentials_from_elements_at_0_K_eV": {"Al": -0.76, "Si": -0.38}, "in_equilibrium_with": ["solid Ru₄AlSi₃ from our own calculations", "solid Ru₃Al₂Si₃ (structure by analogy)"]}}, "structure": {"cell": {"a": 11.084, "b": 8.946, "c": 5.536}, "sites": [["Ru", "4c", 0, 0.0399, 0.25], ["Ru", "4c", 0, 0.5761, 0.25], ["Ru", "8d", 0.2456, 0.1877, 0.2372], ["Si", "8d", 0.0739, 0.2062, 0.9428], ["Si", "8d", 0.1328, 0.3972, 0.3964], ["Si", "8d", 0.1792, 0.0631, 0.5869]], "relaxed_in": "r²SCAN", "starting_structure": "a calculated one from the Materials Project"}, "ground_state": {"method": "r²SCAN", "program": "our DFT code", "energy_above_hull_meV_per_atom": 0, "magnetic_order": "none"}, "notes_on_the_results": {"notes": ["Charges from +1 to −1 were calculated, in a supercell of 80 atoms whose images lie 10.5 Å apart. There, at one mean-value k-point, away from Γ, VASP relaxed 38 defect structures with PBEsol, and then, with r²SCAN, the best at each charge that the defect held. A relaxation stops, often at its first step in the second functional, once it is predicted to gain under 4 meV more in the first or 8 meV in the second, and that gain is counted. One that runs out of steps may have up to 50 meV left. The size correction (after Kumagai and Oba) uses a static permittivity of 45 to 81 by axis. Each of three sites of Si had its own search through the charges. The numbers here are for the site Si3, on which the defect costs least in r²SCAN, to within 0.05 eV, at a charge of −1.", "Aligned by the mean electrostatic potential, HSE06's valence-band top lies 0.25 eV below r²SCAN's, and its conduction-band bottom 0.15 eV above r²SCAN's, whose gap is 0.69 eV with the supercell's settings. Unless it is said below, a deep level stays put while those edges move, so its depth changes by that edge's shift.", "With r²SCAN, VASP also relaxed the states that are stable or nearly so in a larger supercell, of 160 atoms whose images lie 14.2 Å apart, and corrected them likewise. That changed their energies by −0.01 eV at −1. The results include those changes, while the structures and any other state's energy are the first cell's. Counting from the valence-band top, the first cell alone gave (0/−1) shallow, under 0.01 eV from the valence-band top by a hydrogen-like model.", "The level (0/−1) is shallow: no deeper state of its hole was found by a search that began in PBEsol, and a hydrogen-like model with a calculated band mass of 0.3 free-electron masses binds it by under 0.01 eV.", "At a charge of −1, it has 5 Ru at 2.40 to 2.75 Å and 4 Si at 2.62 to 2.78 Å, where Si had 5 Ru at 2.35 to 2.73 Å and 4 Si at 2.62 to 2.79 Å.", "The levels on the other sites are only for information, and are from r²SCAN's energies in the first supercell, counted from HSE06's valence-band top. On Si2 it costs 0.08 eV more in mid-gap, and has (0/−1) shallow, under 0.01 eV from the valence-band top by a hydrogen-like model. On Si1 it costs 0.14 eV more in mid-gap, and has (0/−1) shallow, under 0.01 eV from the valence-band top by a hydrogen-like model.", "With the Fermi level less than 0.26 eV below the conduction-band bottom its energy is below zero, so it would form until it had pushed the Fermi level back.", "The remaining notes are on the crystal's structure and ground state.", "Learned potentials relaxed some other structures of this formula and put them higher, and DFT didn't calculate them, so one may still be lower."]}, "run_times": {"this_property": ["Our DFT code, r²SCAN single point (40 atoms, 16 k-points): 28 s on 4 vCPUs (AMD EPYC).", "Our DFT code, HSE06 single point with band energies (40 atoms, 45 k-points, bands at 4 k-points): 5.8 min on 32 vCPUs (AMD EPYC).", "Our DFT code, r²SCAN single point with band energies (40 atoms, 32 k-points, bands at 4 k-points): 14 s on 16 vCPUs (AMD EPYC).", "Our DFT code, r²SCAN DFPT Γ-point phonons, permittivity and Born charges with their ground state (40 atoms, 90 k-points, further k-points of its own for the field's response): 9.1 min on 16 vCPUs (AMD EPYC).", "pydefect, finite-size charge corrections, 37 runs: 2 to 3 s each on 4 vCPUs, summing to 83 s.", "Its runs, timed or not, include those on the perfect crystal, and any on an element, but not those behind its hull of competing phases."]}}